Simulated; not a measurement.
{"formula": "CsTa(PO4)2", "space_group": "C2/m", "property": "large polarons", "method": {"name": "r²SCAN, by Fröhlich's model and Feynman's solution of it, from the band masses, the Born charges and the vibrations at Γ", "program": "dft", "known_error": "In our tests on six simple semiconductors and halides, the electrons' coupling lay within 20% of the value that follows from measurements in five (listed by Devreese, arXiv:cond-mat/0004497) and was half of it in CuCl (whose measured phonon we took from memory), and holes, edges of d or f bands and compounds of Pb, Bi or Po weren't tested."}, "notes": ["Spin–orbit coupling is left out. Where an edge is made of the levels of Ta, other than s levels, it can change that carrier's mass severalfold, and the other values change with the mass.", "Masses are in electron masses, at the polar phonons' energy from each band edge, and α is the Fröhlich coupling. The model leaves out short-range forces, which can trap a carrier whatever its α.", "Here k is in the reciprocal vectors of the cell that is given.", "The remaining notes are on the crystal's structure and ground state.", "In a wide-gap oxide of Ti, V, Nb, Ta, Mo or W, the gap in r²SCAN is typically 0 to 15% below the measured edge of absorption, by our tests."], "structure": {"cell": {"a": 8.737, "b": 5.246, "c": 8.879, "beta": 93.39}, "sites": [["Cs", "2a", 0, 0, 0], ["Ta", "2c", 0, 0, 0.5], ["P", "4i", 0.3563, 0, 0.6922], ["O", "4i", 0.2113, 0, 0.5813], ["O", "4i", 0.322, 0, 0.8531], ["O", "8j", 0.0486, 0.2636, 0.3521]], "relaxed_in": "r²SCAN", "starting_structure": "a calculated one from the Materials Project"}, "values": {"electron_frohlich_coupling": 5.46, "electron_polaron_binding_meV": 336, "electron_polaron_mass_m_e": null, "hole_frohlich_coupling": 11.4, "hole_polaron_binding_meV": null, "hole_polaron_mass_m_e": null, "mean_longitudinal_polar_phonon_meV": 60}, "ground_state": {"method": "r²SCAN", "program": "dft", "energy_above_hull_meV_per_atom": 0, "magnetic_order": "none"}, "notes_on_the_results": {"notes": ["ε∞ is 2.79 and ε₀ is 8.62, and 1/ε∞ − 1/ε₀, as a mean over directions, is 0.241. The longitudinal polar modes that screen most lie between 20 and 137 meV. One mean stands for them only roughly.", "Electrons, at Γ: the conductivity mass is 1.5, and α uses ⟨√m⟩² = 1.8. Summed over the polar modes, α is 5.46, and with a mean phonon of 57 meV the length √(ħ/2mω) is 6.1 Å. The polaron is bound by 336 meV, and its mass is 12. With the band's anisotropy, the coupling adds to the polaron's mass, to first order, as α = 7.13 would in a round band. By direction and band, the masses run from about 0.68 to 14 or more, so one mass stands for them only roughly. The polaron's mass counts as no value, since at so strong a coupling it rises steeply with any error in α, and the carrier may trap itself. Another valley at the zone-boundary point k = (1, 0, 0), 0.13 eV further from the gap, is left out.", "Holes, at the zone-boundary point k = (1, 0, −0.5): the conductivity mass is 6.2, and α uses ⟨√m⟩² = 8.0. Summed over the polar modes, α is 11.42, and with a mean phonon of 58 meV the length √(ħ/2mω) is 2.9 Å. The polaron is bound by 964 meV, and its mass is 2600. With the band's anisotropy, the coupling adds to the polaron's mass, to first order, as α = 16.99 would in a round band. By direction and band, the masses run from about 2.0 to 42 or more, so one mass stands for them only roughly. The polaron's binding and mass count as no value, since so strongly coupled a carrier may well trap itself and hop, which a large polaron's model doesn't describe. Many carriers would lie further from the edge than the band was followed, so the conductivity mass and the polaron's mass are rough.", "Each band within 0.12 eV of an edge is calculated out to 0.4 Å⁻¹ from it, and interpolated smoothly between the calculated directions. The conductivity mass is from the carriers' mean squared speed in those bands, by Boltzmann's weights. Their kT is set to two fifths of the phonons' energy, so that a parabolic band's current would be carried at that energy.", "For the coupling and the range of masses, a band is taken as a parabola in each direction, which understates α and the polaron's mass where it flattens further out. Where it doesn't reach the phonons' energy, the parabola is fitted where it comes nearest to that, and is rough. In the coupling, a split-off band counts by its Boltzmann factor at 300 K, or is left out if it's over 0.04 eV away and flat in some direction. A polaron's mass is the conductivity mass times the factor that Feynman's whole solution gives for the ellipsoid that best fits its band."]}, "run_times": {"this_property": ["r²SCAN DFPT Γ-point phonons, permittivity and Born charges with their ground state (12 atoms, 50 k-points, further k-points of its own for the field's response): 20 s on 16 vCPUs (AMD EPYC).", "r²SCAN single point with band energies, 2 runs (12 atoms, 50 k-points, bands at 105 k-points): 7 s each on 16 vCPUs (AMD EPYC).", "r²SCAN single point with band energies, 6 runs (12 atoms, 50 k-points): from 8 s (bands at 15 k-points) to 11 s (bands at 8 k-points) on 4 vCPUs (AMD EPYC), summing to 58 s.", "Together these used 13 vCPU-minutes."]}}